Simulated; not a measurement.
{"formula": "CoNi3Pt", "space_group": "P2_1/m", "property": "magnetocrystalline anisotropy and orbital moments", "method": {"name": "r²SCAN with spin–orbit coupling, in the projected form, by second variation, summed by tetrahedra, without the spins' canting", "program": "dft", "known_error": "On 20 ferromagnetic metals in our tests, given their measured structures and orders, it had the measured easy direction for 16 and the anisotropy constant within a factor of two for 10, but another order can reverse its sign. r²SCAN has no unique form for spins that can tilt. On 60 random magnets with small cells, in the DFT code but with smearing, older PAW data and coarser k-meshes, the spin–orbit part in its multicollinear form, which we trust less, differed from the projected form's by a median of 21%, and had the other sign for 6."}, "notes": ["The anisotropy field is 2K/M, the magnetic hardness is √(K/μ₀M²), and the bound on the energy product is for a coercivity as large as that field.", "The anisotropy is for 0 K, and includes the dipolar energy. We haven't tested the orbital moments against measurements.", "An element's sites are numbered as they come in the structure.", "The remaining notes are on the crystal's structure and ground state.", "r²SCAN puts the magnetic metals Cr, Fe and Co too low in energy beside many of their compounds, so one that has been made can seem unstable, most of all where that element is among its competing phases.", "r²SCAN can give a metal moments that are too large, or that the real one lacks, and can choose the wrong order."], "caution": "Some of these results are doubtful; see the notes after them.", "structure": {"cell": {"a": 4.431, "b": 4.157, "c": 6.676, "beta": 107.97}, "sites": [["Co", "2e", 0.1644, 0.25, 0.0146], ["Ni", "2e", 0.3749, 0.25, 0.3995], ["Ni", "2e", 0.5598, 0.25, 0.8159], ["Ni", "2e", 0.7519, 0.25, 0.1943], ["Pt", "2e", 0.9629, 0.25, 0.6153]], "relaxed_in": "r²SCAN", "starting_structure": "a calculated one from the Alexandria database"}, "values": {"anisotropy_constant_MJ_per_m3": 0.65, "anisotropy_energy_meV_per_magnetic_atom": 0.059, "easy_axis": "[1 0 0.24]", "hard_axis": "[−0.10 0 1]", "direction_is_clear_of_the_k_point_error": true, "anisotropy_field_T": 1.8, "magnetic_hardness_parameter": 0.98, "bound_on_the_energy_product_kJ_per_m3": 169, "spin_magnetisation_T": 0.92, "orbital_moments_μB": {"spins along [1 0 0.24]": {"Co": 0.078, "Ni1": 0.041, "Ni2": 0.063, "Ni3": 0.026, "Pt": 0.114}, "spins along b": {"Co": 0.066, "Ni1": 0.016, "Ni2": 0.021, "Ni3": 0.041, "Pt": 0.127}}}, "ground_state": {"method": "r²SCAN", "program": "dft", "energy_above_hull_meV_per_atom": 68, "magnetic_order": "ferromagnetic"}, "notes_on_the_results": {"notes": ["Spin–orbit coupling is added to the collinear state by second variation. In r²SCAN the spin moments within atomic spheres are Co 2.12, Ni1 0.82, Ni2 0.83, Ni3 0.82, Pt 0.38 μB. The magnetic atoms are taken to be those of Co, Ni1, Ni2 and Ni3.", "The easiest direction is [1 0 0.24]. Spins along b cost 0.059 meV per magnetic atom more, and along [−0.10 0 1], the hardest, 0.192. The barrier between the first two is K = 0.65 MJ/m³, to within about 0.19 from the k-points and how they are summed.", "In meV per magnetic atom, the energy along b less that along [1 0 0.24] is made of +0.0263 from spin–orbit coupling in second variation with smearing, +0.0343 from removing the smearing and −0.0016 from the dipolar fields between the atoms (without a sample's shape). Half the change in each element's spin–orbit energy is Co +0.0524, Ni +0.0688, Pt −0.0666. That splits what two elements cause together equally between them, and would add up to the first part if second order were exact. Here the shares add up to +0.0547, which is far from it, so they are at best a rough guide to which element causes the anisotropy.", "Orbital moments are means over a site's atoms, projected on orthogonalised (Löwdin) atomic orbitals, in second variation, and positive where parallel to the atom's spin.", "The elements' parts add up to far more than the first part, as second order isn't enough, so second variation may be far off a self-consistent result.", "The dipolar part is summed over the spin density of the run without spin–orbit coupling. It leaves out each atom's field on itself, taking an atom to be all the points that lie nearest to it.", "In its projected form, r²SCAN sees the spin density only along the direction that is being tested, so a tilt of the spins away from that direction has no exchange field. Symmetry lets the spins cant when they lie along some of these directions. The projected form leaves out the energy of that canting, which can exceed the whole anisotropy, and reverse its sign.", "The finest k-mesh has 8,748 points. The directions' energies are summed on it by tetrahedra, which have no smearing but converge more slowly with the k-mesh. The density, the spin and orbital moments and the elements' shares have a Gaussian smearing of 0.1 eV. The PAW data and the cutoff, of 627 eV, are the defaults of the DFT code."]}, "run_times": {"this_property": ["r²SCAN single point (10 atoms, 324 k-points, spin-polarised): 44 s on 8 vCPUs (Intel Xeon).", "NumPy and SciPy, dipolar sum over the spin density: 4 s on 8 vCPUs (Intel Xeon).", "r²SCAN single point with force-theorem magnetic anisotropy, continued from the converged state, 2 runs (10 atoms, 324 k-points, spin-polarised): 6.5 min (2,592-point k-mesh for the non-self-consistent bands) and 28 min (8,748-point k-mesh for the non-self-consistent bands) on 8 vCPUs (Intel Xeon).", "Together these used 4.7 vCPU-hours."]}}